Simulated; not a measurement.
{"formula": "Ta2O5", "space_group": "Pbam", "property": "refractive index and optical absorption", "method": {"name": "r²SCAN by independent particles, moved to HSE06's gap, without excitons, local fields, phonons or spin–orbit coupling", "program": "dft", "known_error": "In our tests on 54 crystals with direct gaps over 1.2 eV, it missed the refractive index measured below the gap by 3% on average, while Abbe numbers were about a quarter too high, and absorption near the edge was often only half the measured."}, "notes": ["The onsets share the error of HSE06's gap. In our tests on 35 oxides of early transition metals to which it gave over 4 eV, HSE06's gap was always wider than the measured one, mostly an edge of absorption, by 1.0 eV on average.", "Coordinates of k are in the reciprocal axes of the conventional cell.", "The remaining notes are on the crystal's structure and ground state.", "In a wide-gap oxide of Ti, V, Nb, Ta, Mo or W, the gap in r²SCAN is typically 0 to 15% below the measured edge of absorption, by our tests."], "caution": "The crystal's structure or ground state is in some doubt; see the notes after the results.", "values": {"refractive_index_at_long_wavelengths": 1.88, "electronic_permittivity": 3.53, "refractive_index_at_589_nm": 1.92, "refractive_index_at_589_nm_by_polarisation": {"along a": 1.86, "along b": 1.95, "along c": 1.95}, "birefringence_at_long_wavelengths": 0.08, "birefringence_at_589_nm": 0.089, "abbe_number": 29, "onset_of_direct_absorption_at_1_per_μm_eV": 4.88, "onset_above_band_gap_eV": 0.29, "onset_of_direct_absorption_at_10_per_μm_eV": 5.43, "direct_absorption_at_589_nm_per_μm": 0, "efficiency_of_an_ideal_solar_cell_0.5_μm_thick_by_direct_absorption_percent": 0.0}, "measured": ["Measured on Ta2O5 (phase not stated): electronic permittivity 4.84 (from refractive index squared).", "Measured on Ta2O5 (phase not stated): electronic permittivity 4.84 (refractive index squared).", "Measured on Ta2O5 (phase not stated): refractive index 2.28 (at 400 nm).", "Measured on Ta2O5 (phase not stated): refractive index 2.24 (single crystal, at 514.5 nm)."], "structure": {"cell": {"a": 5.604, "b": 12.122, "c": 3.564}, "sites": [["Ta", "4g", 0.1473, 0.1424, 0], ["O", "2a", 0, 0, 0], ["O", "4g", 0.1173, 0.7718, 0], ["O", "4h", 0.2363, 0.6179, 0.5]], "relaxed_in": "r²SCAN", "starting_structure": "a calculated one from the Alexandria database"}, "ground_state": {"method": "r²SCAN", "program": "dft", "energy_above_hull_meV_per_atom": 114, "magnetic_order": "none"}, "notes_on_the_results": {"notes": ["Every transition is moved up by 1.03 eV, which makes the least direct gap 4.59 eV, as in HSE06. That is also its band gap.", "The transition across r²SCAN's least direct gap, at the zone-boundary point k = (0, 0, 0.5), is weak: its Kane energy 2|p|²/m is 0.22 eV, as a mean over polarisations (0.00 along a, 0.00 along b and 0.65 along c). The first transition at that point whose mean Kane energy is 1 eV or more lies 0.71 eV higher.", "Some polarisation reaches 1 per μm at 4.63 eV, and at 5.16 eV all of them do, a spread of 0.53 eV. By axis, it is first reached at 5.16 eV along a, 5.08 eV along b and 4.63 eV along c.", "Up to 12 eV, the mean ε₂, smoothed, has peaks of 4.5 at 6.0 eV, 5.7 at 7.3 eV, 3.4 at 9.1 eV and 3.4 at 10.4 eV.", "The remaining notes are on the crystal's structure and ground state.", "The crystal lies 114 meV per atom above another structure of this formula, one built by analogy with a form of Nb₂O₅, in space group C2/c.", "Another structure of this formula, one from the Materials Project in space group C2/m, lies 101 meV per atom below the crystal."]}, "run_times": {"this_property": ["HSE06 single point with band energies (14 atoms, 24 k-points, bands at 4 k-points): 15 s on 16 vCPUs (AMD EPYC).", "r²SCAN single point with independent-particle optics, 2 runs (14 atoms, 72 k-points): 15 s (1 k-point for the optics, 47 empty bands) and 1.9 min (69 empty bands) on 4 vCPUs (AMD EPYC).", "Together these used 13 vCPU-minutes."]}}